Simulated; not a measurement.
{"formula": "CsAg2F6", "space_group": "R-3", "property": "refractive index and optical absorption", "method": {"name": "r²SCAN by independent particles, moved to HSE06's gap, without excitons, local fields, phonons or spin–orbit coupling", "program": "dft", "known_error": "In our tests on 54 crystals with direct gaps over 1.2 eV, it missed the refractive index measured below the gap by 3% on average, while Abbe numbers were about a quarter too high, and absorption near the edge was often only half the measured."}, "notes": ["Coordinates of k are in the reciprocal axes of the conventional cell.", "The remaining notes are on the crystal's structure and ground state.", "In our tests on oxides and fluorides of Cu or Ag that is beyond divalent, the gap in r²SCAN was typically 45 to 65% narrower than HSE06's, which may itself be too wide."], "caution": "Some of these results are doubtful; see the notes after them.", "values": {"refractive_index_at_long_wavelengths": 2.39, "electronic_permittivity": 5.92, "refractive_index_at_589_nm": 0.77, "refractive_index_at_589_nm_by_polarisation": {"across c": 1.15, "along c": 0.0}, "birefringence_at_long_wavelengths": 0.905, "birefringence_at_589_nm": 1.148, "abbe_number": null, "onset_of_direct_absorption_at_1_per_μm_eV": 1.29, "onset_above_band_gap_eV": 0.01, "onset_of_direct_absorption_at_10_per_μm_eV": 1.29, "direct_absorption_at_589_nm_per_μm": 0, "efficiency_of_an_ideal_solar_cell_0.5_μm_thick_by_direct_absorption_percent": 26.6}, "structure": {"cell": {"a": 7.828, "c": 18.286}, "sites": [["Cs", "6c", 0, 0, 0.3644], ["Ag", "3a", 0, 0, 0], ["Ag", "9d", 0.5, 0, 0.5], ["F", "18f", 0.0085, 0.224, 0.9224], ["F", "18f", 0.0706, 0.8083, 0.225]], "relaxed_in": "r²SCAN", "starting_structure": "a guess, made by putting other elements into another crystal's structure, and relaxing or resizing it with learned potentials"}, "ground_state": {"method": "r²SCAN", "program": "dft", "energy_above_hull_meV_per_atom": 9, "magnetic_order": "none"}, "notes_on_the_results": {"notes": ["Every transition is moved up by 0.60 eV, which makes the least direct gap 1.29 eV, as in HSE06. That is also its band gap.", "The transition across r²SCAN's least direct gap, at the zone-boundary point k = (0, 0.5, 1), is weak: its Kane energy 2|p|²/m is 0.39 eV, as a mean over polarisations (0.04 across c and 1.1 along c). No transition at that point up to 3.0 eV higher has a mean Kane energy of 1 eV. But absorption is strong just above that gap, so the transition across the least direct gap doesn't describe the edge.", "Up to 8 eV, the mean ε₂, smoothed by 0.1 eV, has peaks of 18 at 1.4 eV, 1.5 at 2.7 eV, 3.9 at 5.1 eV and 1.7 at 6.1 eV.", "Light of 589 nm lies above the direct gap, so the index there is the real part of a complex one, which we haven't tested and which can change fast with the wavelength. The mean index rises by 1.3053 from 656 to 486 nm, for an Abbe number of -0.2, which doesn't count, since the crystal absorbs at or near those wavelengths.", "The mean indices, the absorption, its onsets and the efficiency are from n and k averaged over the three principal polarisations, whose permittivities are the eigenvalues of the complex tensor. The electronic permittivity is the mean of those eigenvalues in the static limit, and so needn't be the mean index squared. At 589 nm the three polarisations have indices of 0.00, 1.15 and 1.15, and coefficients 4πk/λ of 23, under 0.01 and under 0.01 per μm. Where the polarisations differ much, a real film or powder can be far from their mean, depending on its grains' size and orientation. For the first polarisation, ε₁ is negative, with next to no ε₂, so no transition absorbs that light and it is reflected. The index, which is the real part of a complex one, is then nearly zero. The coefficient only says how fast the light dies away inside the crystal, and counts as zero in the mean. Strong transitions at lower photon energies push at least one polarisation's ε₁ near or below zero there. Local fields and those transitions' lifetimes would move and weaken that resonance, so the values at this wavelength are only rough.", "Sunlight (AM1.5G) offers 36.2 mA/cm² above the band gap of 1.29 eV, of which a film 500 nm thick on a mirror, with no reflection at its front, absorbs 29.3. With only the radiative loss of a perfect absorber with that gap, a film's efficiency would be 26.6%.", "At photon energies where a polarisation has a negative ε₁ and an ε₂ under 0.05, it reflects light and hardly absorbs it, so its k counts as zero in the absorption, the onsets and the efficiency. That holds for a uniform film, and for these smeared lines, which have no far tails. Lines with tails could absorb much of that light, and so could a film of very fine grains, unless all three ε₁ are negative. Counting that k would raise the efficiency from 26.6 to 29.4%.", "The onsets share the error of HSE06's gap. In our one test on a compound with trivalent Cu, Ag or Au, the mixed-valent AgO, HSE06's gap was a few tenths of an eV narrower than the measured one. But that measurement is probably of its wider, direct gap, so the test may show no error. HSE06 often overstates other metals' gaps between d levels."]}, "run_times": {"this_property": ["HSE06 single point with band energies (18 atoms, 4×4×4 k-mesh, bands at 3 k-points): 70 s on 16 vCPUs (Intel Xeon).", "r²SCAN single point with independent-particle optics (18 atoms, 5×5×5 k-mesh, 154 bands, k·p interpolation between the k-points): 75 s on 4 vCPUs (Intel Xeon).", "r²SCAN single point with independent-particle optics (18 atoms, 5×5×5 k-mesh, 1 k-point for the optics, 25 empty bands): 36 s on 4 vCPUs (Intel Xeon).", "Together these used 26 vCPU-minutes."]}}